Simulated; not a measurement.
{"formula": "CsH2", "space_group": "C2/m", "property": "Bader charges", "method": {"name": "r²SCAN, with Bader's analysis of the density", "program": "our DFT code", "known_error": "In our tests on over 100 crystals, our DFT code's and VASP's mean charges of an element differed by 0.01 e in the median, and by about 0.3 e at most, in perchlorates, where our DFT code's match a calculation with all the electrons."}, "notes": ["Sites are numbered by element in the order of the structure's list, and are given only where an element's atoms differ by 0.05 e or more.", "A Bader charge is not an oxidation state: in a salt it's usually smaller, and in an alloy it also counts how the atoms share the space.", "Our own script averages the atoms' charges, and gives any maximum of the density on a bond between two like atoms of a non-metal or metalloid to those atoms.", "The remaining notes are on the crystal's structure and ground state.", "The gap in r²SCAN is typically 20 to 30% too narrow, by our tests."], "values": {"mean_charges_e": {"Cs": 0.78, "H": -0.39}, "charges_of_unlike_sites_e": {"H1": -0.76, "H2": -0.02}, "mean_basin_volumes_Å3": {"Cs": 41.6, "H": 15.1}}, "structure": {"cell": {"a": 8.606, "b": 5.699, "c": 6.342, "beta": 93.22}, "sites": [["Cs", "4i", 0.1689, 0, 0.2523], ["H", "4i", 0.191, 0, 0.7535], ["H", "4i", 0.4638, 0, 0.9637]], "relaxed_in": "r²SCAN", "starting_structure": "a calculated one from the Alexandria database"}, "ground_state": {"method": "r²SCAN", "program": "our DFT code", "energy_above_hull_meV_per_atom": 16, "magnetic_order": "none"}, "notes_on_the_results": {"notes": ["The basins leave out 7% of the cell, where the density is under 0.001 electrons per bohr³."]}, "run_times": {"this_property": ["Our DFT code, r²SCAN single point with Bader charges (6 atoms, 245 k-points): 10 s on 4 vCPUs (Intel Xeon)."]}}